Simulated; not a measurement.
{"formula": "CaMg2Bi2", "space_group": "P-3m1", "property": "an insulator's band gap by Slater's half-occupation idea, a semilocal stand-in for GW", "method": {"name": "the DFT-1/2 method, starting from the crystal as relaxed in r²SCAN+rVV10", "program": "VASP 6.6.1; Quantum ESPRESSO 7.5 for the free atoms' tabulated potentials", "run_in": "PBEsol-1/2", "in_general": "Ferreira, Marques and Teles's method (2008) adds to PBEsol the change in an atom's potential on losing half an electron, cut off to give the widest gap. It is self-consistent, without spin–orbit coupling. Quantum ESPRESSO's atomic code gives that change in the potential, and VASP the levels. Our own scripts trim the change, add it to the PAW data, choose the shells and radii, and find the band edges.", "caveats": ["Its base functional and its rule for d shells were kept here partly because the alternatives overshot measured gaps further, and this crystal may have been among those compared."]}, "structure": {"cell": {"a": 4.735, "c": 7.652}, "sites": [["Ca", "1a", 0, 0, 0], ["Mg", "2d", "1/3", "2/3", 0.3715], ["Bi", "2d", "1/3", "2/3", 0.7591]], "relaxed_in": "r²SCAN+rVV10", "starting_structure": "a measured one from the Crystallography Open Database"}, "values": {"band_gap_in_PBEsol-1/2_in_eV": 1.74, "excess_of_the_least_direct_gap_over_the_band_gap_in_PBEsol-1/2_in_eV": 0}, "notes_on_the_results": {"notes": ["Band gap in PBEsol-1/2, by VASP, on the structure that r²SCAN+rVV10 gave: 1.74 eV, direct, at Γ.", "In plain PBEsol, the valence top's projection on the atoms' orbitals is 94% Bi p. Half an electron was taken from Bi 6p.", "The radius was scanned on a coarser k-mesh, where plain PBEsol gives a gap of 0.48 eV. With Bi 6p's potential cut off at 1.96, 2.30 and 2.69 Å, the gap is 1.38, 1.72 and 1.57 eV, so 2.37 Å was taken, at the peak of a curve through those.", "With the correction, the projection is 96% Bi p at the valence top, and 59% Bi s, 19% Ca s and 18% Mg s at the conduction bottom. Only 53% of the bottom projects on the atoms' orbitals, so much of it lies outside their spheres, which those shares don't show.", "Band gap in r²SCAN+rVV10 itself, by our DFT code in the ground state: 1.05 eV, indirect, from Γ to M."]}, "run_times": {"this_calculation": ["VASP, PBEsol-1/2 ground state and band-edge search, with the coarser runs that choose the correction (5 atoms, 75 k-points): 89 s on 16 vCPUs (Intel Xeon)."]}}